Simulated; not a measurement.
{"formula": "BaZrSe2S", "space_group": "P4/mmm", "property": "relaxed structure and formation energy", "method": {"name": "r²SCAN+rVV10", "program": "dft"}, "notes": ["A learned potential took the relaxation's first steps, and DFT finished it. No distortion of lower symmetry was looked for, except any that an order of spins or orbitals brings, so the crystal may be unstable against one.", "The hull is built from a list of measured and predicted phases of these elements, in the same method. Most of those were relaxed by a learned potential and then loosely by DFT, which in a few left the potential's cell as it was.", "In our tests the cohesive energies of 22 transition metals missed by 0.4 eV per atom on average, and a compound carries its elements' errors in proportion.", "The formation energy is relative to bcc Ba, ω-Zr (lower in r²SCAN+rVV10 than its usual form), trigonal Se and orthorhombic S₈.", "Our list of phases has no other structure of this formula, so none was compared."], "caution": "Some of these results are doubtful; see the notes after them.", "structure": {"cell": {"a": 5.265, "c": 4.97}, "sites": [["Ba", "1a", 0, 0, 0], ["Zr", "1d", 0.5, 0.5, 0.5], ["Se", "2e", 0, 0.5, 0.5], ["S", "1c", 0.5, 0.5, 0]], "relaxed_in": "r²SCAN+rVV10", "before_relaxation": {"source": "a calculated one from the Alexandria database", "space_group": "P4/mmm", "cell": {"a": 5.323, "c": 5.011}, "sites": [["Ba", "1a", 0, 0, 0], ["Zr", "1d", 0.5, 0.5, 0.5], ["Se", "2e", 0, 0.5, 0.5], ["S", "1c", 0.5, 0.5, 0]]}}, "values": {"formation_energy_eV_per_atom": -1.954, "energy_above_hull_meV_per_atom": 75, "cohesive_energy_eV_per_atom": 5.29, "band_gap_eV": 0.49, "gap_is_direct": false, "least_direct_gap_eV": 0.87, "density_g_per_cm3": 5.04, "volume_Å3_per_atom": 27.56, "magnetic_order": "none", "dimensions_of_bonding": 3, "is_polar": false, "nearest_neighbours_Å": {"Zr–S": 2.49, "Zr–Se": 2.63, "Ba–Se": 3.62}, "neighbours": {"Ba": "8 Se at 3.62 Å and 4 S at 3.72 Å [BaSe₈S₄ cuboctahedron]", "Zr": "2 S at 2.49 Å and 4 Se at 2.63 Å [ZrS₂Se₄ octahedron]", "Se": "2 Zr at 2.63 Å (180° apart) and 4 Ba at 3.62 Å", "S": "2 Zr at 2.49 Å (180° apart) and 4 Ba at 3.72 Å"}, "lowest_mixture_of_other_formulas": [{"formula": "BaZrSe3", "space_group": "Pnma", "share_of_atoms": 0.667, "formation_energy_eV_per_atom": -1.963, "structure_is_from": "the Materials Project"}, {"formula": "BaZrS3", "space_group": "Pnma", "share_of_atoms": 0.333, "formation_energy_eV_per_atom": -2.162, "structure_is_from": "the Materials Project"}], "energy_above_that_mixture_meV_per_atom": 75}, "notes_on_the_results": {"notes": ["With a gap as narrow as this crystal's, r²SCAN+rVV10 can put the wrong valley lowest, as it does in Ge.", "Through its 8 Se and 4 S, Ba shares faces with 6 Ba and 8 Zr, and corners with 12 Ba. Through its 4 Se and 2 S, Zr shares faces with 8 Ba, and corners with 6 Zr (Zr–S/Se–Zr 180°).", "No moments survive from a start with parallel spins.", "The band gap is indirect, from A to Γ. The least direct gap lies at Γ.", "In r²SCAN+rVV10, a gap as narrow as this crystal's is often half the real one, or less."], "on_the_method": {"known_error": "On compounds with a large volume per atom in our tests, it missed measured formation enthalpies by 0.06 eV per atom and volumes by 1.7% on average. Its competing phases and elements may have used any of our builds. Put on one zero, their energies agreed within 0.13 meV per atom in nine of ten, but about one magnetic run in fifty ended in another state."}}, "run_times": {"relaxation_and_ground_state": ["The learned potential PET-MAD, first guess at the structure, which DFT may not use (5 atoms): 12 s on 4 vCPUs (AMD EPYC).", "r²SCAN+rVV10 single point, 3 runs (5 atoms): from 6 s (72 k-points, spin-polarised) to 12 s (288 k-points) on 4 vCPUs (AMD EPYC), summing to 27 s.", "r²SCAN+rVV10 relaxation (5 atoms, 128 k-points, 4 steps): 13 s on 4 vCPUs (AMD EPYC).", "r²SCAN+rVV10 single point with band energies, 2 runs (5 atoms, 180 k-points): 8 s (bands at 12 k-points) and 10 s (bands at 108 k-points) on 4 vCPUs (AMD EPYC).", "Together these used 4.7 vCPU-minutes."]}}